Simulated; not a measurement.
{"formula": "CuSnF6", "space_group": "C2/c", "property": "band gap and magnetic moments under pressure", "method": {"name": "r²SCAN, from cells of slightly less and more volume with the shape and atoms relaxed, at 0 K", "program": "dft", "known_error": "In our tests of r²SCAN on nine mostly stiff crystals without moments, the gap's dE/d ln V was on average 1.0 eV from the measured one and its dE/dP 7 meV per GPa, though a soft crystal's error per GPa can be many times that, and those tests say nothing of a magnet's slopes."}, "notes": ["The slopes leave out spin–orbit coupling, which can change them.", "The remaining notes are on the crystal's structure and ground state.", "r²SCAN can choose the wrong magnetic order, or give one to a crystal that really has none."], "caution": "Some of these results are doubtful; see the notes after them.", "structure": {"cell": {"a": 5.052, "b": 8.542, "c": 9.515, "beta": 94.5}, "sites": [["Cu", "4e", 0, 0.3278, 0.25], ["Sn", "4a", 0, 0, 0], ["F", "8f", 0.1371, 0.1676, 0.3775], ["F", "8f", 0.1607, 0.1538, 0.8835], ["F", "8f", 0.166, 0.4864, 0.3732]], "relaxed_in": "r²SCAN", "starting_structure": "a calculated one from the Alexandria database"}, "values": {"gap_slope_with_pressure_meV_per_GPa": -4.7, "gap_slope_with_log_volume_eV": 0.18, "least_direct_gap_slope_with_log_volume_eV": 0.68, "log_moment_slope_with_log_volume": 0.0, "hydrostatic_bulk_modulus_GPa": 38.3}, "ground_state": {"method": "r²SCAN", "program": "dft", "energy_above_hull_meV_per_atom": 7, "band_gap_eV": 1.04, "band_gap_with_spin_orbit_eV": 1.04, "magnetic_order": "ferromagnetic", "kind_of_order_is_decided_in_this_method": false}, "notes_on_the_results": {"notes": ["With 2% less and more volume (steps of 0.02 in ln V), and the shape and atoms relaxed, in the same magnetic order, the pressure changes by +0.83 and −0.71 GPa, which is a bulk modulus of 38.3 GPa. Each 1% of volume changes a by 0.43%, b by 0.48% and c by 0.11%, and the angles too.", "The r²SCAN gap changes by −4 meV when squeezed and by +3 meV when stretched, so dE/d ln V is 0.18 eV and dE/dP is −4.7 meV per GPa.", "The least direct gap changes by −14 meV when squeezed and by +13 meV when stretched, so its dE/d ln V is 0.68 eV and its dE/dP is −17.8 meV per GPa.", "The integral of the spin density's size, which is 0.13 μB per atom, changes by +0.01% when squeezed and by −0.01% when stretched, so d ln m/d ln V is 0.00. The net moment doesn't change.", "A slope of under 1 eV in the volume is within the method's error, so even its sign is unsure.", "The remaining notes are on the crystal's structure and ground state.", "The crystal's relaxation began in space group P-31c with 16 atoms in the primitive cell, and didn't keep that symmetry.", "The crystal lies 7 meV per atom above another structure of this formula, a measured one (COD 8103869) in space group P-1.", "The magnetic order is undecided, since the lowest states are too close to rank with confidence.", "The gap depends on the order: in r²SCAN and on the same k-points, another state, with opposed spins and no net moment, has a gap that is 0.18 eV wider.", "Without a U, the gap in r²SCAN of a compound with moments on an open d shell can be several times too narrow."]}, "run_times": {"this_property": ["r²SCAN relaxation in a fixed cell, 7 runs (64 atoms, 54 k-points, spin-polarised): from 3.3 min (3 steps) to 9.6 min (5 steps) on 16 vCPUs (Intel Xeon), summing to 47 min.", "r²SCAN single point, 3 runs (16 atoms, spin-polarised): from 16 s (192 k-points) to 25 s (180 k-points) on 16 vCPUs (Intel Xeon), summing to 60 s.", "r²SCAN single point with band energies, 3 runs (16 atoms, bands at 56 k-points, spin-polarised): from 23 s (192 k-points) to 29 s (180 k-points) on 16 vCPUs (Intel Xeon), summing to 81 s.", "Together these used 13 vCPU-hours."]}}